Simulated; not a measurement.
{"formula": "ZrTeS", "space_group": "C2/m", "property": "band gap", "method": {"name": "HSE06, without phonons or spin–orbit coupling, but for the values that name the coupling", "program": "dft", "known_error": "In our tests on 27 semiconductors to which it gave under 1 eV, HSE06 missed the measured gap by 0.2 eV on average."}, "notes": ["HSE06's band edges were sought on its k-mesh, at points where the ground state's bands lie at or near their edges, and where its own levels pointed to a narrower gap. So a place that symmetry doesn't fix is usually taken from those bands, and is only rough.", "The change that spin–orbit coupling makes to the gap is from HSE06 made self-consistent with it.", "The gap with the coupling is the one to compare with measurement.", "In our tests on 16 gaps under 4 eV, HSE06 with the coupling was 0.2 eV narrower than measured on average, and it can be 1 eV narrower in an ionic crystal.", "Coordinates of k are in the reciprocal axes of the conventional cell."], "caution": "The crystal's structure or ground state is in some doubt; see the notes after the results.", "structure": {"cell": {"a": 14.07, "b": 3.841, "c": 6.612, "beta": 113.2}, "sites": [["Zr", "4i", 0.2499, 0, 0.2638], ["Te", "4i", 0.108, 0, 0.8016], ["S", "4i", 0.3558, 0, 0.6785]], "relaxed_in": "r²SCAN+rVV10", "starting_structure": "a calculated one from the Alexandria database"}, "values": {"band_gap_eV": 0.25, "gap_type": "indirect", "valence_top_at": "Γ", "conduction_bottom_at": "near k = (0.75, 0.43, −0.55)", "least_direct_gap_eV": 0.69, "least_direct_gap_at": "near k = (0.19, 0, 0.02)", "band_gap_with_spin_orbit_eV": 0.13, "least_direct_gap_with_spin_orbit_eV": 0.59}, "ground_state": {"method": "r²SCAN+rVV10", "program": "dft", "energy_above_hull_meV_per_atom": 2, "band_gap_eV": 0.0, "band_gap_with_spin_orbit_eV": 0.0, "magnetic_order": "none"}, "notes_on_the_results": {"notes": ["The remaining notes are on the crystal's structure and ground state.", "The ground state's bands, in r²SCAN+rVV10, touch or overlap only slightly, and that functional can close a real gap."]}, "run_times": {"this_property": ["HSE06 single point with band energies, 6 runs (6 atoms): from 15 s (108 k-points, bands at 9 k-points) to 20 s (108 k-points, bands at 11 k-points) on 16 vCPUs, summing to 1.8 min.", "HSE06+SOC single point with band energies, 4 runs (6 atoms, 72 k-points): from 82 s (bands at 2 k-points) to 2.0 min (bands at 6 k-points) on 16 vCPUs (AMD EPYC), summing to 6.6 min.", "Together these used 2.2 vCPU-hours."]}}